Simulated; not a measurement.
{"formula": "Ta2Ni4Zn3", "space_group": "P-3m1", "property": "orbital make-up of the electronic states", "method": {"name": "r²SCAN, with Löwdin's projections of the states", "program": "our DFT code", "known_error": "In our tests on 61 crystals, our DFT code and VASP agreed within 0.05 eV on a centre and 1 point on a share nine times in ten, but another choice of orbitals often changes a share by 10 to 60% of itself, and typically moves a centre by 0.1 eV, or by 0.3 for an early metal's d and 0.7 for a metal's p."}, "notes": ["Our DFT code projects the states on free atoms' orbitals, made orthogonal by Löwdin's method, and our own script averages over energy, so counts and shares are approximate.", "A shell's centre is the mean energy of the middle 80% of its filled states, over all its element's atoms, and its marks are the means around their 10% and 90% points. Its count includes its share of the bonds, so a formally empty shell has one too.", "In our tests against measurement (in arXiv:1505.05245 and arXiv:2007.11150), r²SCAN put the d states of Zn and Cd 1.6 to 3.2 eV too high.", "Energies are from the Fermi level, and states are counted down to −12 eV, or −17 for Ta 5d and Zn 3d. A shell may have gaps between its marks, so its centre is a mean and needn't be a level. Weight in a distant band can pull a mark far out, and the centre too.", "Densities of states are of both spins, and are converged to about 5%, except beside narrow peaks and in dips. Those at the Fermi level are averaged over about 0.1 eV, so beside a steep edge they take in its tail.", "The rest of the states lies in shells that aren't named, such as most elements' outer s, or in no orbital, as between the atoms. Most metals' empty p shells aren't projected on, so their neighbours' counts and shares take in part of that weight.", "These states are calculated without spin–orbit coupling, which would split Ta 5d."], "structure": {"cell": {"a": 4.155, "c": 7.791}, "sites": [["Ta", "2d", "1/3", "2/3", 0.2178], ["Ni", "2c", 0, 0, 0.3431], ["Ni", "2d", "1/3", "2/3", 0.8962], ["Zn", "1a", 0, 0, 0], ["Zn", "2d", "1/3", "2/3", 0.5719]], "relaxed_in": "r²SCAN", "starting_structure": "a calculated one from the Alexandria database"}, "values": {"filled_shells": {"Ta 5d": {"electrons_per_atom": 4.4, "centre_eV": -3.03, "lower_mark_eV": -6.0, "upper_mark_eV": -0.5}, "Ni 3d": {"electrons_per_atom": 8.9, "centre_eV": -2.34, "lower_mark_eV": -3.7, "upper_mark_eV": -1.0}, "Zn 3d": {"electrons_per_atom": 9.9, "centre_eV": -7.57, "lower_mark_eV": -8.0, "upper_mark_eV": -7.0}}, "states_at_the_fermi_level_per_eV_per_atom": 0.63, "mean_states_per_eV_per_atom_in_ranges_from_the_fermi_level": {"−1.5 to 0 eV": 0.66, "−0.3 to 0 eV": 0.69, "0 to 0.3 eV": 0.51, "0 to 1.5 eV": 0.54}, "shares_at_the_fermi_level_percent": {"Ni 3d": 45, "Ta 5d": 37, "Zn 3d": 1, "the rest": 17}, "states_at_the_fermi_level_per_eV_per_atom_of_its_element": {"Ta 5d": 1.06, "Ni 3d": 0.64, "Zn 3d": 0.012}}, "ground_state": {"method": "r²SCAN", "program": "our DFT code", "energy_above_hull_meV_per_atom": 78, "magnetic_order": "none"}, "notes_on_the_results": {"notes": ["Within 1.5 eV of the Fermi level the density of states, per eV and atom and averaged over about 0.1 eV, is highest (0.86) at −1.10 eV. Within 1.5 eV of the Fermi level it is lowest (0.44) at +0.70 eV."]}, "run_times": {"this_property": ["Our DFT code, r²SCAN single point with density of states (9 atoms, 500 k-points, 2,916-point k-mesh for the density of states): 17 s on 16 vCPUs (AMD EPYC)."]}}